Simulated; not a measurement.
{"formula": "BaMg2V2O8", "space_group": "R-3", "property": "spin–orbit splittings at the band edges", "method": {"name": "r²SCAN with spin–orbit coupling", "program": "dft", "known_error": "In our tests on 11 semiconductors with no atom heavier than tellurium, r²SCAN's split-off energies were typically 5% under the measured ones (in Carrier and Wei, arXiv:cond-mat/0403409), while its gaps are usually too narrow, and its spin splittings have had only one test against measurement (Sakano et al., arXiv:1205.3005)."}, "notes": ["The bands, and so the gap, were made self-consistent with spin–orbit coupling, with no atom moved.", "The crystal has an inversion, which with time reversal keeps every level twofold, so no band's spins are split.", "Coordinates of k are in the reciprocal axes of the conventional cell.", "The remaining notes are on the crystal's structure and ground state.", "In our tests on thirteen oxides of pentavalent V, the gap in r²SCAN was from 13% narrower than the measured one to 30% wider, and more often wider."], "caution": "The crystal's structure or ground state is in some doubt; see the notes after the results.", "structure": {"cell": {"a": 5.075, "c": 22.386}, "sites": [["Ba", "3a", 0, 0, 0], ["Mg", "6c", 0, 0, 0.1715], ["V", "6c", 0, 0, 0.4242], ["O", "6c", 0, 0, 0.3501], ["O", "18f", -0.0002, 0.3483, 0.7806]], "relaxed_in": "r²SCAN", "starting_structure": "a calculated one from the Open Quantum Materials Database"}, "values": {"r²SCAN_gap_without_the_coupling_eV": 4.07, "r²SCAN_gap_with_the_coupling_eV": 4.06, "valence_top_at": "zone-boundary point k = (0, 0, 1.5)", "conduction_bottom_at": "near k = (0.58, −0.23, 0.65)", "valence_spin_splitting_meV": 0, "valence_spin_splitting_coefficient_α_eV_Å": 0, "conduction_spin_splitting_meV": 0, "conduction_spin_splitting_coefficient_α_eV_Å": 0}, "ground_state": {"method": "r²SCAN", "program": "dft", "energy_above_hull_meV_per_atom": 6, "magnetic_order": "none"}, "notes_on_the_results": {"notes": ["Without the coupling, neither edge is a threefold level that lies clear of the other bands, so no split-off energy is given.", "The remaining notes are on the crystal's structure and ground state.", "The crystal lies 6 meV per atom above another structure of this formula, a measured one (COD 2002354) in space group I4_1/acd."]}, "run_times": {"this_property": ["r²SCAN+SOC single point with band energies (13 atoms, 64 k-points, with a search for the band edges over many further k-points): 10 s on 16 vCPUs (AMD EPYC)."]}}